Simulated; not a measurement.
{"formula": "CaFeInO4", "space_group": "Cmcm", "property": "magnetic ground state among collinear orders", "method": {"name": "r²SCAN+U (U = 2.5 eV on Fe)", "program": "dft", "known_error": "On oxides and halides with a U in our tests, it told rightly whether a magnet has a net moment or is an antiferromagnet in 158 of 184, missed measured ordered moments by 0.3 μB on average, and gave an order to 10 of 11 that really have none. Its competing phases and elements may have used any of our builds. Put on one zero, their energies agreed within 0.13 meV per atom in nine of ten, but about one magnetic run in fifty ended in another state."}, "notes": ["The moments are spins alone, and a site's is that within a sphere whose radius is about 0.4 of its atom's shortest bond.", "A label such as O1 counts that element's sites, in the structure's order.", "In our tests on oxides, the gap in r²SCAN with a U missed measured ones by 0.5 eV on average, and was about as often too wide as too narrow."], "caution": "Some of these results are doubtful; see the notes after them.", "structure": {"cell": {"a": 6.122, "b": 9.593, "c": 6.683}, "sites": [["Ca", "4a", 0, 0, 0], ["Fe", "4c", 0, 0.3526, 0.25], ["In", "4c", 0, 0.6561, 0.25], ["O", "8f", 0, 0.2432, 0.0185], ["O", "8g", 0.2291, 0.4898, 0.25]], "relaxed_in": "r²SCAN+U (U = 2.5 eV on Fe)", "starting_structure": "a calculated one from the Alexandria database"}, "values": {"magnetic_order": "antiferromagnetic", "kind_of_order_is_decided_in_this_method": true, "net_moment_μB_per_formula_unit": 0.0, "site_moments_μB": {"Fe": [3.76, -3.76], "O1": [0.16, -0.16], "O2": [0.15, -0.15]}, "list_of_orders": [{"order": "the ground state's order (spins opposed in half of the Fe–Fe pairs at 4.38 Å and none at 5.69 Å)", "energy_meV_per_magnetic_atom": -5.2}, {"order": "spins opposed in half of the Fe–Fe pairs at 4.38 Å and half at 5.69 Å", "energy_meV_per_magnetic_atom": -4.7}, {"order": "spins opposed in half of the Fe–Fe pairs at 4.38 Å and all at 5.69 Å", "energy_meV_per_magnetic_atom": -3.2}, {"order": "spins opposed in all of the Fe–Fe pairs at 4.38 Å and none at 5.69 Å", "energy_meV_per_magnetic_atom": -2.8}, {"order": "parallel spins", "energy_meV_per_magnetic_atom": 0}]}, "ground_state": {"method": "r²SCAN+U", "program": "dft", "energy_above_hull_meV_per_atom": 128}, "notes_on_the_results": {"notes": ["By their coarse meshes of k-points, the list's energies can be several meV off.", "Spins are opposed in half of the Fe–Fe pairs at 4.38 Å and in half at 4.94 Å. The spins form (001) layers 3.3 Å apart, two up and two down.", "This is the lowest state found from ten collinear starts. The list's distances and energies, per Fe, are from rougher runs with fewer k-points, on the structure relaxed from parallel spins. With the full k-points, and relaxed only where that promised a gain, this state lies 5.1 meV per Fe below parallel spins. Relaxing this order promised next to no gain, so its structure is the one to which the parallel start relaxed. The list leaves out further states, from −2.2 up."]}}